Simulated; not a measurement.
{"formula": "Zr7Co2Pt2", "space_group": "Imm2", "property": "orbital make-up of the electronic states", "method": {"name": "r²SCAN, with Löwdin's projections of the states", "program": "our DFT code", "known_error": "In our tests on 61 crystals, our DFT code and VASP agreed within 0.05 eV on a centre and 1 point on a share nine times in ten, but another choice of orbitals often changes a share by 10 to 60% of itself, and typically moves a centre by 0.1 eV, or by 0.3 for an early metal's d and 0.7 for a metal's p."}, "notes": ["Our DFT code projects the states on free atoms' orbitals, made orthogonal by Löwdin's method, and our own script averages over energy, so counts and shares are approximate.", "A shell's centre is the mean energy of the middle 80% of its filled states, over all its element's atoms, and its marks are the means around their 10% and 90% points. Its count includes its share of the bonds, so a formally empty shell has one too.", "Energies are from the Fermi level, and states are counted down to −12 eV, or −17 for Zr 4d. A shell may have gaps between its marks, so its centre is a mean and needn't be a level. Weight in a distant band can pull a mark far out, and the centre too.", "Densities of states are of both spins, and are converged to about 5%, except beside narrow peaks and in dips. Those at the Fermi level are averaged over about 0.1 eV, so beside a steep edge they take in its tail.", "The rest of the states lies in shells that aren't named, such as most elements' outer s, or in no orbital, as between the atoms. Most metals' empty p shells aren't projected on, so their neighbours' counts and shares take in part of that weight.", "These states are calculated without spin–orbit coupling, which would split Pt 5d.", "The remaining notes are on the crystal's structure and ground state.", "r²SCAN puts the magnetic metals Cr, Fe and Co too low in energy beside many of their compounds, so one that has been made can seem unstable, most of all where that element is among its competing phases."], "structure": {"cell": {"a": 3.378, "b": 13.994, "c": 9.147}, "sites": [["Zr", "2a", 0, 0, 0], ["Zr", "4d", 0, 0.124, 0.3983], ["Zr", "4d", 0, 0.3085, 0.6143], ["Zr", "4d", 0, 0.3705, 0.262], ["Co", "4d", 0, 0.2317, 0.9212], ["Pt", "2a", 0, 0, 0.6374], ["Pt", "2b", 0, 0.5, 0.7426]], "relaxed_in": "r²SCAN", "starting_structure": "a calculated one from the Alexandria database"}, "values": {"filled_shells": {"Zr 4d": {"electrons_per_atom": 3.1, "centre_eV": -1.96, "lower_mark_eV": -4.4, "upper_mark_eV": -0.3}, "Co 3d": {"electrons_per_atom": 7.9, "centre_eV": -2.0, "lower_mark_eV": -2.8, "upper_mark_eV": -1.0}, "Pt 5d": {"electrons_per_atom": 8.9, "centre_eV": -4.1, "lower_mark_eV": -4.8, "upper_mark_eV": -2.5}}, "states_at_the_fermi_level_per_eV_per_atom": 0.97, "mean_states_per_eV_per_atom_in_ranges_from_the_fermi_level": {"−1.5 to 0 eV": 0.91, "−0.3 to 0 eV": 1.04, "0 to 0.3 eV": 0.84, "0 to 1.5 eV": 0.99}, "shares_at_the_fermi_level_percent": {"Zr 4d": 68, "Co 3d": 11, "Pt 5d": 4, "the rest": 17}, "states_at_the_fermi_level_per_eV_per_atom_of_its_element": {"Zr 4d": 1.03, "Co 3d": 0.6, "Pt 5d": 0.24}}, "ground_state": {"method": "r²SCAN", "program": "our DFT code", "energy_above_hull_meV_per_atom": 98, "magnetic_order": "none"}, "notes_on_the_results": {"notes": ["Within 1.5 eV of the Fermi level the density of states, per eV and atom and averaged over about 0.1 eV, is highest (1.18) at +1.25 eV. Within 1.5 eV of the Fermi level it is lowest (0.66) at −0.90 eV."]}, "run_times": {"this_property": ["Our DFT code, r²SCAN single point with density of states (11 atoms, 11×11×11 k-mesh, 21×21×21 k-mesh for the density of states): 3.9 min on 16 vCPUs (AMD EPYC)."]}}